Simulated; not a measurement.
{"formula": "YZn3N3", "space_group": "P6_3/mmc", "property": "quasiparticle band gap", "method": {"name": "G₀W₀ from r²SCAN with the DFT code's correction for the incomplete basis and the self-energy's off-diagonal terms, without phonons or spin–orbit coupling, but for the values that name the coupling", "program": "The DFT code, with the basis correction and the off-diagonal terms from", "known_error": "In our tests on 8 compounds of Zn, G₀W₀ from r²SCAN with the basis correction and the self-energy's diagonal alone missed 4 measured band gaps by 0.3 eV on average (by 11% in the median) and by 0.6 at worst, and was too wide in 3 and too narrow in 1. It lay from 0.13 eV below to 1.20 eV above the 4 measured optical gaps, which excitons can lower, and differed from them by 18% in the median. Spin–orbit coupling was included in those tests. This record also has the off-diagonal terms, which usually narrow the gaps of Zn's oxides. With them and with spin–orbit coupling, in 3 compounds of Zn, G₀W₀ from r²SCAN missed 3 measured band gaps by 0.2 eV on average (by 9% in the median) and by 0.3 at worst, and was too wide in 2 and too narrow in 1."}, "notes": ["For the gap with spin–orbit coupling, each band edge is moved as the coupling moves it in r²SCAN.", "Excitons absorb light below this gap: by some tens of meV in a covalent semiconductor, by up to several tenths of an eV in an oxide, and by 1 to 4 eV where molecular ions or separate groups, such as NO₂⁻ or VO₄³⁻, hold them."], "values": {"band_gap_eV": 2.02, "gap_type": "direct", "valence_top_at": "Γ", "conduction_bottom_at": "Γ", "least_direct_gap_eV": 2.02, "numerical_error_eV": 0.25, "quasiparticle_weight_at_valence_top": 0.76, "quasiparticle_weight_at_conduction_bottom": 0.8, "gap_between_the_same_states_in_r²SCAN_eV": 0.94, "gap_between_the_same_states_with_bare_exchange_eV": 9.1, "band_gap_with_spin_orbit_eV": 2.0, "least_direct_gap_with_spin_orbit_eV": 2.0}, "structure": {"cell": {"a": 3.4, "c": 17.219}, "sites": [["Y", "2a", 0, 0, 0], ["Zn", "2c", "1/3", "2/3", 0.25], ["Zn", "4f", "1/3", "2/3", 0.6329], ["N", "2d", "1/3", "2/3", 0.75], ["N", "4f", "1/3", "2/3", 0.0802]], "relaxed_in": "r²SCAN", "starting_structure": "a guess, made by putting other elements into a structure that a learned potential had relaxed, and scaling its cell"}, "ground_state": {"method": "r²SCAN", "program": "dft", "energy_above_hull_meV_per_atom": 0, "band_gap_eV": 0.94, "magnetic_order": "none"}, "notes_on_the_results": {"notes": ["On 98 k-points, with the screening and the empty bands cut off at 100 eV, G₀W₀'s gap is an unconverged 1.71 eV between the two states that form the edges with the basis correction, but before the bands mix. Extrapolating the mesh, from 25 and 98 points, changes that by +0.03 eV. The DFT code's own correction for the incomplete basis, taken from two further runs on that finer mesh, one without it and one with it and with the program's own choice of bands and screening cutoff, changes it by +0.37 eV. The self-energy's off-diagonal terms, which let the bands mix, are from one more run on that mesh, and change the gap by −0.10 eV. The numerical error is about ±0.25 eV, mostly from the basis. The basis's share of that error isn't measured for this crystal, but is taken as 40% of the correction, and at least 0.25 eV. That of the mixing isn't estimated, and is left out.", "G₀W₀ more than doubles r²SCAN's gap, so it depends more than usual on that start. In our tests on 14 such crystals (with an extrapolated basis), a start from HSE06 gave 0.1 to 1.3 eV more, with a median of 0.45.", "Where r²SCAN mixes Zn's filled 3d levels into the valence top, the off-diagonal terms can undo part of that and raise the top, though no second code has checked by how much.", "The weights Z, the gaps between the same states and any remark on the bands' order are for the states before they mix.", "The compact d levels of Zn converge very slowly with the basis in GW, so where they form a band edge, the gap rests on the DFT code's correction for that basis, and may be off by a few tenths of an eV. Its accuracy isn't established for Zn, where the error may be larger.", "Spin–orbit coupling changes r²SCAN's gap by under 0.02 eV.", "The quasiparticle equation is linearised, but for the off-diagonal terms' effect, which is the difference between its roots with and without them. The weights Z are from the runs without the basis correction.", "The DFT code gives the quasiparticle levels and their correction for the basis, and our own scripts extrapolate them in k-points and interpolate them onto a denser mesh of k-points."]}, "run_times": {"this_property": ["G₀W₀@r²SCAN quasiparticle energies with their ground state (14 atoms, 25 k-points, 453 bands, 100 eV screening cutoff): 15 s on 4 vCPUs (AMD EPYC).", "G₀W₀@r²SCAN quasiparticle energies with their ground state (14 atoms, 98 k-points, 453 bands, 100 eV screening cutoff): 27 s on 16 vCPUs (AMD EPYC).", "r²SCAN single point with band energies (14 atoms, 162 k-points, bands at 20 k-points): 13 s on 4 vCPUs (AMD EPYC).", "G₀W₀@r²SCAN quasiparticle energies without the basis correction, with their ground state (14 atoms, 98 k-points, 453 bands, 100 eV screening cutoff): 4.5 min on 4 vCPUs (Intel Xeon).", "G₀W₀@r²SCAN quasiparticle energies with the basis correction, with their ground state (14 atoms, 98 k-points, 302 bands, 100 eV screening cutoff): 3.9 min on 4 vCPUs (Intel Xeon).", "G₀W₀@r²SCAN quasiparticle energies with the basis correction and off-diagonal terms, with their ground state (14 atoms, 98 k-points, 302 bands, 100 eV screening cutoff): 3.8 min on 4 vCPUs (Intel Xeon).", "r²SCAN+SOC single point with band energies (14 atoms, 128 k-points, with a search for the band edges over many further k-points): 9 s on 16 vCPUs (AMD EPYC).", "Together these used 60 vCPU-minutes."]}}